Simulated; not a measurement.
{"reaction": "V(OiPr)4 + NH3 → V(NH2)(OiPr)3 + iPrOH", "what": "Exchange of OiPr in tetraisopropoxovanadium with NH3, in the gas", "ligands": {"OiPr": "isopropoxo", "NH2": "amido"}, "about": "Each species is calculated as one uncharged molecule in vacuum, in its lowest form found, whatever its form in a real solid, liquid or vapour. Molecules are chosen to fill series, and some have never been made.", "series": ["Exchange of OiPr in M(OiPr)4 with NH3, in the gas", "Exchange of X in VX4 with NH3, in the gas"], "method": {"program": "The DFT code, in Gaussian basis sets, with all electrons and scalar relativity (X2C).", "structures": "Shapes, conformers and spins were searched with the learned potential OrbMol-v2. The lowest few of each spin were then relaxed in PBE0-D3(BJ), which also gave the harmonic vibrations. That used x2c-TZVPPall on C and H, and the energies' basis on other atoms.", "energies": "Single points on those structures, each with a search for lower electronic states, in x2c-TZVPPall (quadruple zeta from K on) with added diffuse functions, and with no counterpoise correction. Open shells are unrestricted, and so is a singlet where that lowers it. Each species has the spin that is lowest in ωB97M-V, which is the main method. ωB97M(2) is a double hybrid. Its second-order term can fail badly for a partly filled d shell, above all in the first row.", "thermal_terms": "An ideal gas at 1 bar, of rigid rotors with PBE0-D3(BJ)'s unscaled harmonic vibrations. The entropy of modes under about 100 cm⁻¹ is damped by Grimme's formula. Only one conformer counts, so entropies and free energies of floppy molecules are rough. All the methods share these terms, and the spin–orbit shift.", "charges_and_bond_orders": "Intrinsic charges and spin populations come from the DFT code's own form of intrinsic atomic orbitals, and bond orders are Wiberg–Mayer indices in similar orbitals.", "spin_orbit_coupling": "Only degenerate radicals' first-order lowering is counted, from their PBE0 orbitals, or for a free atom from the DFT code's built-in PBE atom."}, "check_against_measurements": "This reaction counts as unchecked, as the check had too few cases like it. On 30 measured exchange enthalpies (nearly all the mean, per ligand, of replacing all of a centre's halides, methyls or hydrides with HF or water), ωB97M-V is off by a mean of 5 kJ/mol (11%), and passes the marks that were set beforehand.", "check_of_the_search": "Of 139 random reactions that were searched again, with 2.5 times the effort and other random starts, 0 of 263 species and 2 of 32 saddles came out over 4 kJ/mol lower. The largest fall in a barrier was 41 kJ/mol (13%). The reaction enthalpies moved by a mean of 0.1 kJ/mol (0.04%). That leaves out 1 whose repeat hadn't ended.", "products_less_reactants": {"enthalpy_at_298_K_kJ_per_mol": {"ωB97M-V": 52.4, "PBE0-D3(BJ)": 52.0, "r²SCAN-D4": 56.5, "ωB97M(2)": 57.0}, "agreement": "The 4 values agree on its sign. They span 5 kJ/mol, or 10% of ωB97M-V's.", "its_parts_kJ_per_mol": {"ωB97M-V electronic energy": 54.2, "spin–orbit shift": 0.0, "PBE0-D3(BJ) zero-point energy": 1.6, "heating to 298 K": -3.3}, "PBE0-D3(BJ)_entropy_at_298_K_J_per_mol_K": 39, "ωB97M-V_Gibbs_energy_at_1_bar_kJ_per_mol": {"298 K": 41, "500 K": 30, "700 K": 19}, "D3(BJ)_dispersion's_part_of_PBE0's_value_kJ_per_mol": 10.3}, "barrier": {"path": "One step, in the reactant's spin, in which one molecule of the co-reactant binds to the centre, and passes a hydrogen to the leaving ligand's donor atom. No other mechanism was searched, and one may be faster. Any complex of the two reactants isn't calculated here. Where a Lewis acid meets a base such as NH3 or H2O, the barrier from their complex can be higher by 100 kJ/mol or more.", "search": "It's the lowest found in 48 tries with the learned potential OrbMol-v2, refined in PBE0-D3(BJ). Only the potential's own saddle, which lies close by, was followed downhill to both sides.", "check_against_measurements": "This kind of step is unchecked, as the check had no such case. A check on 9 measured activation energies (of β-hydride elimination from alkyls of B, Al and Ga, and of the decay of SiH4, Si2H6 and GeH4) missed its marks, as only 5 gave a saddle in PBE0. With ωB97M-V added for such saddles, 9 of the same cases give one, and ωB97M-V is off by a mean of 10 kJ/mol (6.3%), and most on Si2H6, whose saddle lies under its products. Its changes between like molecules are 83% off, and too few are clear for a verdict.", "from_the_separate_reactants_to_the_saddle_without_tunnelling": {"enthalpy_at_298_K_kJ_per_mol": {"ωB97M-V": 65.1, "PBE0-D3(BJ)": 61.8, "r²SCAN-D4": 56.9, "ωB97M(2)": 66.9}, "agreement": "The 4 values agree on its sign. They span 10 kJ/mol, or 15% of ωB97M-V's.", "its_parts_kJ_per_mol": {"ωB97M-V electronic energy": 73.0, "spin–orbit shift": 0.0, "PBE0-D3(BJ) zero-point energy": -2.0, "heating to 298 K": -5.9}, "PBE0-D3(BJ)_entropy_at_298_K_J_per_mol_K": -169, "ωB97M-V_Gibbs_energy_at_1_bar_kJ_per_mol": {"298 K": 115, "500 K": 149, "700 K": 181}, "D3(BJ)_dispersion's_part_of_PBE0's_value_kJ_per_mol": -16.9}, "saddle_in_PBE0-D3(BJ)": {"imaginary_wavenumber_cm⁻¹": 969, "breaking": [{"bond": "N–H", "length_Å": 1.296, "order": 0.43}, {"bond": "V–O", "length_Å": 2.15, "order": 0.31}], "forming": [{"bond": "O–H", "length_Å": 1.17, "order": 0.43}, {"bond": "V–N", "length_Å": 2.063, "order": 0.55}], "moving_hydrogen's_intrinsic_charge_e": 0.34, "centre's_intrinsic_charge_e": 1.5, "atoms_Å": "V 0.000 0.000 0.000; C -3.614 1.437 -0.545; C -2.257 1.223 -1.186; C -2.353 1.045 -2.689; O -1.668 0.066 -0.628; H -4.253 0.571 -0.729; H -4.101 2.323 -0.957; H -3.515 1.566 0.534; H -1.624 2.098 -0.977; H -2.789 1.930 -3.159; H -1.363 0.880 -3.115; H -2.979 0.182 -2.924; C 2.876 -1.078 -2.101; C 1.631 -0.290 -2.453; C 1.897 0.772 -3.502; O 1.130 0.351 -1.300; H 2.637 -1.836 -1.356; H 3.280 -1.572 -2.987; H 3.641 -0.410 -1.699; H 0.868 -0.982 -2.827; H 2.256 0.314 -4.426; H 0.988 1.333 -3.725; H 2.653 1.475 -3.145; C -0.139 -3.915 -2.090; C -0.829 -2.750 -1.404; C -2.014 -3.206 -0.571; O 0.115 -2.055 -0.620; H 0.234 -4.624 -1.347; H -0.828 -4.442 -2.755; H 0.710 -3.563 -2.678; H -1.201 -2.058 -2.171; H -1.685 -3.890 0.216; H -2.509 -2.349 -0.115; H -2.743 -3.732 -1.191; C 0.294 3.324 2.451; C -0.608 2.265 1.847; C -1.363 1.490 2.911; O 0.176 1.422 1.044; H 0.834 3.853 1.666; H 1.025 2.859 3.116; H -0.288 4.048 3.024; H -1.344 2.763 1.199; H -0.666 0.964 3.566; H -1.962 2.170 3.520; H -2.036 0.761 2.456; N -0.007 -1.318 1.587; H 0.034 -2.090 0.547; H 0.770 -1.245 2.230; H -0.861 -1.326 2.129"}}, "rates": {"method": "Transition-state theory for this one path, with no tunnelling or recrossing, for a free precursor molecule in 100 Pa of the co-reactant. It's capped where the step or its reverse would outrun the collisions of hard spheres 5 Å across. Where the two bind by over about 90 kJ/mol, most of the precursor can be held as their complex, and reacts more slowly than this. It's the forward rate alone, in the high-pressure limit, so a small molecule at a reactor's pressure can be far slower, and a surface far faster. The rates aren't checked against measurements, and an error of 10 kJ/mol changes one 8-fold at 300 °C. The methods share their entropies, whose error can be tenfold too, and isn't in the spread.", "200 °C": {"log10_of_the_rate_per_s": {"ωB97M-V": -5.9, "PBE0-D3(BJ)": -5.6, "r²SCAN-D4": -5.0, "ωB97M(2)": -6.1}, "spread_across_methods_in_powers_of_ten": 1.1, "in_ωB97M-V": {"set_by": "the saddle", "ΔH_kJ_per_mol": 66, "log10_of_the_prefactor_of_exp(−ΔH/RT)_per_s": 1.3}}, "300 °C": {"log10_of_the_rate_per_s": {"ωB97M-V": -4.6, "PBE0-D3(BJ)": -4.3, "r²SCAN-D4": -3.8, "ωB97M(2)": -4.7}, "spread_across_methods_in_powers_of_ten": 0.9, "in_ωB97M-V": {"set_by": "the saddle", "ΔH_kJ_per_mol": 67, "log10_of_the_prefactor_of_exp(−ΔH/RT)_per_s": 1.5}}, "400 °C": {"log10_of_the_rate_per_s": {"ωB97M-V": -3.6, "PBE0-D3(BJ)": -3.3, "r²SCAN-D4": -2.9, "ωB97M(2)": -3.7}, "spread_across_methods_in_powers_of_ten": 0.8, "in_ωB97M-V": {"set_by": "the saddle", "ΔH_kJ_per_mol": 68, "log10_of_the_prefactor_of_exp(−ΔH/RT)_per_s": 1.7}}}, "species": [{"species": "V(OiPr)4", "name": "tetraisopropoxovanadium", "formula": "C12H28O4V", "spin": "doublet", "⟨S²⟩_in_ωB97M-V": 0.756, "starts_relaxed": {"by the learned potential": 56, "by DFT, until clearly higher": 2}, "in_PBE0-D3(BJ)": {"bonds_to_the_centre": [{"ligand": "OiPr", "count": 2, "distances_Å": {"V–O": 1.785}, "bond_order": 0.9, "relaxed_force_constant_N_per_m": 367, "ligand's_intrinsic_charge_e": -0.39}, {"ligand": "OiPr", "count": 2, "distances_Å": {"V–O": 1.765}, "bond_order": 0.95, "relaxed_force_constant_N_per_m": 387, "ligand's_intrinsic_charge_e": -0.36}], "angles_degrees": {"O–V–O": [104, 109, 110, 114]}, "centre's_charge_e": {"intrinsic": 1.5, "Bader": 2.16}, "centre's_intrinsic_spin_population": 1.02, "dipole_moment_D": 1.64, "highest_filled_level_eV": -6.06, "orbital_gap_eV": 4.58, "zero_point_energy_kJ_per_mol": 1032.2, "entropy_at_298_K_J_per_mol_K": 684, "strongest_harmonic_infrared_bands_[cm⁻¹,km/mol]": [[701, 224], [1009, 373], [1016, 482], [1146, 367], [3132, 276]], "atoms_Å": "V 0.000 0.000 0.000; C -2.917 2.266 -1.011; C -1.608 1.732 -1.556; C -1.600 1.661 -3.070; O -1.387 0.435 -1.035; H -3.739 1.613 -1.312; H -3.115 3.271 -1.389; H -2.892 2.306 0.079; H -0.795 2.401 -1.233; H -1.759 2.649 -3.507; H -0.647 1.274 -3.432; H -2.394 0.996 -3.415; C 2.759 -1.533 -1.874; C 1.858 -0.346 -2.145; C 2.525 0.708 -3.005; O 1.489 0.250 -0.914; H 2.256 -2.254 -1.229; H 3.033 -2.031 -2.807; H 3.673 -1.203 -1.375; H 0.952 -0.698 -2.659; H 2.808 0.292 -3.974; H 1.853 1.551 -3.172; H 3.424 1.080 -2.508; C -0.668 -3.725 -0.894; C -1.277 -2.580 -0.109; C -2.063 -3.062 1.094; O -0.236 -1.728 0.335; H 0.021 -4.290 -0.264; H -1.446 -4.402 -1.254; H -0.116 -3.348 -1.757; H -1.945 -2.009 -0.766; H -1.409 -3.608 1.778; H -2.497 -2.219 1.633; H -2.874 -3.726 0.785; C -1.334 2.385 2.913; C -1.150 0.959 2.438; C -0.829 0.004 3.569; O -0.094 0.936 1.493; H -1.554 3.047 2.074; H -0.421 2.738 3.397; H -2.155 2.449 3.630; H -2.076 0.629 1.946; H 0.082 0.323 4.079; H -1.644 -0.021 4.295; H -0.673 -1.005 3.184"}}, {"species": "NH3", "name": "ammonia", "formula": "H3N", "smiles": "N", "spin": "singlet"}, {"species": "V(NH2)(OiPr)3", "name": "amidotriisopropoxovanadium", "formula": "C9H23NO3V", "spin": "doublet", "⟨S²⟩_in_ωB97M-V": 0.757, "starts_relaxed": {"by the learned potential": 48, "by DFT, until clearly higher": 2}, "in_PBE0-D3(BJ)": {"bonds_to_the_centre": [{"ligand": "NH2", "count": 1, "distances_Å": {"V–N": 1.838}, "bond_order": 1.04, "relaxed_force_constant_N_per_m": 353, "ligand's_intrinsic_charge_e": -0.33}, {"ligand": "OiPr", "count": 2, "distances_Å": {"V–O": 1.767}, "bond_order": 0.94, "relaxed_force_constant_N_per_m": 386, "ligand's_intrinsic_charge_e": -0.37}, {"ligand": "OiPr", "count": 1, "distances_Å": {"V–O": 1.783}, "bond_order": 0.91, "relaxed_force_constant_N_per_m": 367, "ligand's_intrinsic_charge_e": -0.39}], "angles_degrees": {"N–V–O": [100, 111, 112], "O–V–O": [110, 113]}, "centre's_charge_e": {"intrinsic": 1.46, "Bader": 2.12}, "centre's_intrinsic_spin_population": 1.05, "dipole_moment_D": 0.84, "highest_filled_level_eV": -6.14, "orbital_gap_eV": 4.8, "zero_point_energy_kJ_per_mol": 840.5, "entropy_at_298_K_J_per_mol_K": 611, "strongest_harmonic_infrared_bands_[cm⁻¹,km/mol]": [[697, 277], [1005, 166], [1022, 500], [1147, 317], [3132, 178]], "atoms_Å": "V 0.000 0.000 0.000; N -1.442 0.586 0.978; H -2.375 0.232 0.822; H -1.433 1.273 1.718; C 2.134 -2.868 1.778; C 0.990 -1.888 1.942; C 0.901 -1.329 3.346; O 1.178 -0.825 1.026; H 2.173 -3.246 0.755; H 2.016 -3.715 2.456; H 3.083 -2.375 1.997; H 0.048 -2.402 1.705; H 1.824 -0.804 3.600; H 0.068 -0.628 3.422; H 0.745 -2.130 4.072; C -0.262 3.486 -1.129; C 0.109 2.212 -1.859; C 1.076 2.458 -2.999; O 0.711 1.306 -0.953; H -0.740 4.195 -1.808; H 0.633 3.953 -0.712; H -0.954 3.268 -0.315; H -0.806 1.757 -2.263; H 1.329 1.521 -3.498; H 1.997 2.903 -2.619; H 0.639 3.135 -3.735; C -0.319 -3.407 -1.753; C -0.100 -1.934 -2.035; C -0.566 -1.535 -3.421; O -0.807 -1.174 -1.073; H 0.222 -4.025 -2.473; H -1.383 -3.644 -1.820; H 0.027 -3.661 -0.750; H 0.978 -1.721 -1.956; H -0.035 -2.102 -4.188; H -1.636 -1.727 -3.524; H -0.390 -0.472 -3.594"}}, {"species": "iPrOH", "name": "isopropanol", "formula": "C3H8O", "smiles": "CC(C)O", "spin": "singlet"}], "run_times": ["search over shapes, conformers and spins, with the learned potential OrbMol-v2, 4 runs (4 to 45 atoms): 11 to 973 s each on 4 vCPUs (AMD EPYC).", "PBE0-D3(BJ) relaxations and vibrations, in the DFT code, 2 runs (37 to 45 atoms): 1,361 to 9,057 s each on 16 vCPUs (AMD EPYC).", "single points in four functionals, with PBE0's charges and bond orders, in the DFT code, 2 runs (37 to 45 atoms): 555 to 654 s each on 16 vCPUs (AMD EPYC).", "PBE0-D3(BJ) relaxations and vibrations, in the DFT code, 2 runs (4 to 12 atoms): 7 to 21 s each on 4 vCPUs (AMD EPYC).", "single points in four functionals, with PBE0's charges and bond orders, in the DFT code, 2 runs (4 to 12 atoms): 15 to 40 s each on 4 vCPUs (AMD EPYC).", "search for the saddle point, with the learned potential OrbMol-v2 (49 atoms): 3,320 s on 4 vCPUs (AMD EPYC).", "PBE0-D3(BJ) saddle search and vibrations, in the DFT code (49 atoms): 2,251 s on 32 vCPUs (Intel Xeon).", "single points in four functionals, with PBE0's charges and bond orders, in the DFT code (49 atoms): 547 s on 32 vCPUs (AMD EPYC)."]}